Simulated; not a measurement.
{"formula": "Na3Co3MnO8", "space_group": "R-3m", "property": "band gap", "method": {"name": "HSE06, without phonons or spin–orbit coupling", "program": "dft", "known_error": "In our tests on 44 magnetic insulators of 3d metals, HSE06 missed the measured gap, mostly an edge of absorption, by 0.7 eV on average, and was usually too wide."}, "notes": ["Whether the gap is direct is judged in the zone of the magnetic cell, which is twice as large as the crystal's primitive cell and folds its bands.", "If this gap lies between the filled and the empty d levels of Co, HSE06 may overstate it, since in pyrite it sets such levels over 1 eV farther apart than GW does (Zhang and Jiang, 2021, Front. Chem. 9, 747972).", "Excitations within a partly filled d shell can absorb light far below this gap.", "The remaining notes are on the crystal's structure and ground state.", "r²SCAN+U can choose the wrong magnetic order, or give one to a crystal that really has none."], "values": {"band_gap_eV": 3.71, "gap_type": "direct", "least_direct_gap_eV": 3.71, "sizes_of_the_largest_moments_within_atomic_spheres_μB": {"Mn": 2.67}}, "structure": {"cell": {"a": 5.694, "c": 16.01}, "sites": [["Na", "9d", 0.5, 0, 0.5], ["Co", "9e", 0.5, 0, 0], ["Mn", "3a", 0, 0, 0], ["O", "6c", 0, 0, 0.2707], ["O", "18h", 0.1648, 0.8352, 0.0623]], "relaxed_in": "r²SCAN+U (U = 2.3 eV on Co and 1.7 eV on Mn)", "starting_structure": "a calculated one, made by putting other elements into a structure from the Materials Project or the Crystallography Open Database and relaxing it with the learned potential PET-OMat"}, "ground_state": {"method": "r²SCAN+U", "program": "dft", "energy_above_hull_meV_per_atom": 8, "band_gap_eV": 2.5, "magnetic_order": "antiferromagnetic"}, "run_times": {"this_property": ["HSE06 single point with band energies (30 atoms, 24 k-points, bands at 5 k-points, spin-polarised): 86 s on 16 vCPUs (AMD EPYC)."]}}